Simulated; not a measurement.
{"formula": "Nb9VO25", "space_group": "I-4", "property": "Seebeck coefficient against doping and temperature", "of": {"carriers": "electrons"}, "method": {"name": "Boltzmann equation at a constant relaxation time, on HSE06's bands with spin–orbit coupling, as our own script fitted them to its levels and r²SCAN's", "program": "The DFT code and BoltzTraP2 26.3.1", "known_error": "In our only tests with gaps over 1 eV in r²SCAN, on three oxides and TiCoSb, whose gaps reach 2.2 eV, it fell short of all 14 measured coefficients, typically by a third. Our checks add no k-points between the lines that a note describes, so a value can occasionally be off by several times what they show, above all where many bands cross near an edge, as in a supercell."}, "notes": ["Each mass is that of one parabolic band with as many electrons and the same conductivity or Seebeck coefficient.", "The values without an axis are for grains of all orientations side by side.", "While one sign of carrier conducts, the coefficient depends on how the relaxation time changes with energy, and not on its length. The second set of values has scattering in proportion to the density of states, which in doped crystals missed measurements by more, nearly always falling short, and sometimes had the wrong sign.", "The highest power factor is sought among the dopings of 10¹⁷ to 10²¹ per cm³ that give the coefficient the carriers' own sign, and leave the Fermi level within 0.5 eV of the gap.", "Doping only moves the Fermi level in the static crystal's bands, which is crude at 10²¹ per cm³. Phonon drag and polarons are left out, and whether the crystal can be so doped or so heated isn't calculated.", "The remaining notes are on the crystal's structure and ground state.", "In our tests on thirteen oxides of pentavalent V, the gap in r²SCAN was from 13% narrower than the measured one to 30% wider, and more often wider."], "values": {"net_doping_per_cm3": [1e+18, 1e+19, 1e+20, 1e+21], "seebeck_coefficient_microvolt_per_K": {"300 K": [-584, -386, -184, -28], "600 K": [-635, -437, -238, -67], "900 K": [-682, -484, -287, -113]}, "seebeck_coefficient_with_scattering_by_density_of_states_microvolt_per_K": {"300 K": [-590, -391, -189, 34], "600 K": [-620, -422, -220, -6], "900 K": [-650, -452, -252, -56]}, "seebeck_coefficient_by_axis_microvolt_per_K": {"a": {"300 K": [-562, -363, -160, -130], "600 K": [-646, -448, -256, -136], "900 K": [-712, -514, -319, -146]}, "c": {"300 K": [-589, -390, -189, -8], "600 K": [-634, -435, -235, -50], "900 K": [-676, -478, -280, -104]}}, "conductivity_over_relaxation_time_1e18_per_ohm_m_s": {"300 K": [0.02, 0.2, 1.9, 11], "600 K": [0.016, 0.16, 1.5, 9.6], "900 K": [0.012, 0.12, 1.2, 8.0]}, "conductivity_over_relaxation_time_by_axis_1e18_per_ohm_m_s": {"a": {"300 K": [0.0046, 0.046, 0.42, 2.7], "600 K": [0.0034, 0.034, 0.33, 2.8], "900 K": [0.0029, 0.029, 0.28, 2.5]}, "c": {"300 K": [0.049, 0.49, 4.9, 28], "600 K": [0.041, 0.41, 4.0, 23], "900 K": [0.03, 0.3, 2.9, 19]}}, "fermi_level_above_the_conduction_band_bottom_eV": {"300 K": [-0.12, -0.06, 0.0, 0.17], "600 K": [-0.29, -0.17, -0.04, 0.14], "900 K": [-0.48, -0.3, -0.12, 0.11]}, "conductivity_mass_in_electron_masses": {"300 K": [1.4, 1.4, 1.5, 2.5], "600 K": [1.8, 1.8, 1.8, 2.9], "900 K": [2.3, 2.4, 2.4, 3.5]}, "seebeck_mass_in_electron_masses": {"300 K": [2.0, 2.0, 1.8, 0.93], "600 K": [1.5, 1.5, 1.4, 1.1], "900 K": [1.4, 1.4, 1.4, 1.4]}, "highest_power_factor_over_relaxation_time_1e10_W_per_m_K2_s": {"300 K": 6.5, "600 K": 9.4, "900 K": 12}, "doping_at_that_power_factor_per_cm3": {"300 K": 1e+20, "600 K": 2e+20, "900 K": 4e+20}, "seebeck_coefficient_at_that_power_factor_microvolt_per_K": {"300 K": -181, "600 K": -186, "900 K": -183}, "gap_of_these_bands_eV": 3.51}, "structure": {"cell": {"a": 15.79, "c": 3.818}, "sites": [["Nb", "2a", 0, 0, 0], ["Nb", "8g", 0.106, 0.2183, 0.0002], ["Nb", "8g", 0.1161, 0.6752, 0.992], ["V", "2c", 0, 0.5, 0.25], ["O", "2b", 0, 0, 0.5], ["O", "8g", 0.012, 0.7204, 0.9924], ["O", "8g", 0.0515, 0.116, 0.0013], ["O", "8g", 0.055, 0.4271, 0.4894], ["O", "8g", 0.112, 0.2513, 0.4979], ["O", "8g", 0.1473, 0.6584, 0.5012], ["O", "8g", 0.1764, 0.783, 0.0076]], "relaxed_in": "r²SCAN", "starting_structure": "a calculated one from the Materials Project"}, "ground_state": {"method": "r²SCAN", "program": "dft", "energy_above_hull_meV_per_atom": 0, "magnetic_order": "none"}, "notes_on_the_results": {"notes": ["The bands are r²SCAN's, corrected by a fit to HSE06's own levels at 36 k-points. Near the edges the fit misses a point that is left out of it by about 5 meV, on average.", "The bands have a gap of 3.51 eV.", "Within 0.3 eV of their bottom, the conduction bands have minima at Γ (one valley), at Γ (one valley, 0.12 eV higher) and at a point near k = (0.99, 0, 0.24) (2 valleys, 0.20 eV higher). Here k is in the reciprocal axes of the conventional cell. Valleys with a barrier of under 15 meV between them count as one. Where two bands cross, the interpolation can make the crossing look like a valley.", "The sums count the calculated bands' states within 1.2 eV of the band edges, with BoltzTraP2's limit on the Fermi function's argument (fd._FD_XMAX) set to 60. For the second set, our script finds the mean squared velocity at each energy in bins of 0.005 meV, on up to eight randomly shifted k-meshes.", "BoltzTraP2 interpolated the bands from 269 k-points that symmetry leaves distinct, and misses further points near the edges by about 2 meV. The crystal's lattice planes lie up to 11.2 Å apart, so each k-point near a band edge was put on a line of 16 across the zone, at right angles to those planes. As a check, the sums were repeated with lines of half as many, with other random shifts. That changes the given tables of Seebeck coefficients and conductivities by 1% or less, with a coefficient's size taken as at least 86 μV/K and at most 500."]}, "run_times": {"this_property": ["r²SCAN+SOC single point with band energies, 5 runs (35 atoms, 24 k-points): from 26 s (bands at 8 k-points) to 96 s (bands at 54 k-points) on 16 vCPUs (AMD EPYC), summing to 4.1 min.", "Gaussian-process model of a hybrid's correction to the bands, 3 runs: 1 to 2 s each on 4 vCPUs (Intel Xeon), summing to 4 s.", "HSE06+SOC single point with band energies, 5 runs (35 atoms, 24 k-points, light settings): from 9.2 min (bands at 6 k-points) to 12 min (bands at 5 k-points) on 16 vCPUs, summing to 52 min.", "r²SCAN+SOC single point with band energies, 5 runs (35 atoms, 24 k-points): from 2.1 min (bands at 46 k-points) to 4.5 min (bands at 47 k-points) on 16 vCPUs (Intel Xeon), summing to 19 min.", "BoltzTraP2, band interpolation and Boltzmann transport, 2 runs (35 atoms, 52 bands): 34 s (121 irreducible k-points) and 46 s (269 irreducible k-points) on 4 vCPUs (AMD EPYC).", "BoltzTraP2, band interpolation and search for valleys (35 atoms, 52 bands, 41 irreducible k-points): 5 s on 4 vCPUs (AMD EPYC).", "Together these used 20 vCPU-hours."]}}